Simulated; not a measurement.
{"formula": "GeO2", "space_group": "Pbcn", "property": "lattice thermal conductivity", "of": {"temperature_K": 600}, "method": {"name": "the phonons' Boltzmann equation with three-phonon, four-phonon and isotope scattering, and wave-like tunnelling between branches, on forces from r²SCAN", "program": "The DFT code, phono3py 4.13 and FourPhonon 1.3, with our own scripts for the force constants", "known_error": "In our test of r²SCAN near 300 K on 44 crystals that are bonded in three dimensions, it lay typically 13% above single crystals' measured values and 50% above polycrystals', and one in ten was off by a factor of 2."}, "notes": ["The conductivity is a mean over directions, for the perfect lattice as it is at 0 K, whether or not that survives to this temperature.", "The force constants were fitted to the forces in 118 randomly displaced supercells, with Born charges found by perturbation theory with r²SCAN.", "The strongest bonds set the cubic forces' share, which says little of a loosely held atom.", "The carriers' medians are weighted by the heat that each mode carries, and that of the free path needn't be the product of the other two. These medians follow whichever modes still carry the heat, so more scattering can raise them.", "Branches are counted from the lowest at each wavevector.", "The phonons' mesh has 729 wavevectors, and a listed mode's share of the heat is that of all its equivalent wavevectors together. The modes nearest Γ also stand for the longer waves that the mesh misses, so their shares, and those of the lowest frequencies, depend on the mesh.", "Tunnelling between branches is in the conductivity, and is left out of the shares of the heat and of the medians.", "The grains' walls are taken to scatter every phonon. The values by axis within one grain have the bulk crystal's tunnelling.", "Wavevectors q are in the reciprocal axes of the conventional cell.", "The remaining notes are on the crystal's structure and ground state.", "The gap in r²SCAN is typically 20 to 30% too narrow, by our tests."], "structure": {"cell": {"a": 4.31, "b": 5.326, "c": 4.771}, "sites": [["Ge", "4c", 0, 0.1578, 0.25], ["O", "8d", 0.2319, 0.1133, 0.5794]], "relaxed_in": "r²SCAN", "starting_structure": "a calculated one from the Materials Project"}, "values": {"conductivity_W_per_m_K": 13, "conductivity_by_axis_W_per_m_K": {"a": 13, "b": 11, "c": 14}, "isotopically_pure_conductivity_W_per_m_K": 13, "conductivity_in_100_nm_grains_W_per_m_K": 9.0, "conductivity_by_axis_within_one_100_nm_grain_W_per_m_K": {"a": 9.0, "b": 7.8, "c": 10}, "frequency_below_which_heat_is_carried_in_100_nm_grains_cm-1": {"50%": 149, "90%": 418}, "percent_of_heat_by_the_lowest_three_branches_in_100_nm_grains": 62, "lattice_thermal_diffusivity_mm2_per_s": 3.1, "isochoric_heat_capacity_MJ_per_m3_K": 4.06, "heat_carriers": {"median_free_path_nm": 23, "median_speed_km_per_s": 4.3, "median_lifetime_ps": 5.0, "percent_of_heat_capacity_that_carries_half_the_heat": 1.0}, "frequency_below_which_heat_is_carried_cm-1": {"50%": 114, "90%": 364}, "percent_of_heat_by_frequency_cm-1": {"0 to 50": 9, "50 to 100": 35, "100 to 150": 21, "150 to 200": 10, "200 to 250": 7, "250 to 300": 4, "300 to 350": 4, "350 to 400": 3, "400 to 450": 3, "450 to 500": 1, "over 500": 4}, "percent_of_heat_by_branch": {"1": 28, "2": 19, "3": 26, "4": 2, "5": 2, "6": 2, "7 to 36": 21}, "modes_that_carry_the_most_heat": [{"branch": 3, "at": "q = (1/9, 0, 0)", "equivalent_wavevectors": 2, "frequency_cm-1": 68, "speed_km_per_s": 7.8, "lifetime_ps": 37, "percent_of_heat": 4.1}, {"branch": 1, "at": "q = (1/9, 1/9, 0)", "equivalent_wavevectors": 4, "frequency_cm-1": 49, "speed_km_per_s": 4.3, "lifetime_ps": 57, "percent_of_heat": 3.0}, {"branch": 3, "at": "q = (0, 1/9, 0)", "equivalent_wavevectors": 2, "frequency_cm-1": 58, "speed_km_per_s": 8.2, "lifetime_ps": 32, "percent_of_heat": 2.9}, {"branch": 3, "at": "q = (0, 0, 1/9)", "equivalent_wavevectors": 2, "frequency_cm-1": 68, "speed_km_per_s": 8.6, "lifetime_ps": 24, "percent_of_heat": 2.8}, {"branch": 1, "at": "q = (1/9, 1/9, 1/9)", "equivalent_wavevectors": 8, "frequency_cm-1": 59, "speed_km_per_s": 4.2, "lifetime_ps": 25, "percent_of_heat": 2.2}, {"branch": 3, "at": "q = (0, 1/9, 1/9)", "equivalent_wavevectors": 4, "frequency_cm-1": 88, "speed_km_per_s": 8.2, "lifetime_ps": 11, "percent_of_heat": 2.0}, {"branch": 1, "at": "q = (1/9, 0, 1/9)", "equivalent_wavevectors": 4, "frequency_cm-1": 52, "speed_km_per_s": 4.3, "lifetime_ps": 34, "percent_of_heat": 1.8}, {"branch": 3, "at": "q = (1/9, 1/9, 1/9)", "equivalent_wavevectors": 8, "frequency_cm-1": 114, "speed_km_per_s": 8.1, "lifetime_ps": 5.6, "percent_of_heat": 1.8}], "heat_capacity_weighted_anharmonic_linewidth_percent_of_frequency": 2.0, "cubic_forces_at_classical_thermal_displacements_percent_of_harmonic": 15, "four_phonon_percent_of_heat_carrying_phonons_scattering": 4, "tunnelling_percent_of_conductivity": 6}, "ground_state": {"method": "r²SCAN", "program": "dft", "energy_above_hull_meV_per_atom": 36, "magnetic_order": "none"}, "notes_on_the_results": {"notes": ["The conductivity would be 4% higher without four-phonon scattering, and 1% higher in the relaxation-time approximation.", "Our own correction for the longest sound waves, which phono3py's mesh samples poorly, gives 12% of the conductivity.", "Tunnelling isn't calculated again for the mean values without four-phonon scattering, with one isotope of each element and in grains, but is held at 0.73 W/(m K).", "By the fitted force constants, the lowest optical mode at Γ is 200 cm⁻¹, moving the atoms mostly along a, with 97% of its kinetic energy on Ge; and the lowest mode of the waves that double the cell, at q = (0, 1/2, 0), is 133 cm⁻¹, with 82% of its kinetic energy on Ge and 18% on O.", "A separate calculation of its harmonic spectrum, by frozen waves, found no imaginary mode at its own wavevectors.", "The remaining notes are on the crystal's structure and ground state.", "The crystal lies 36 meV per atom above another structure of this formula, one from the Materials Project in space group P4_2/mnm."]}, "run_times": {"this_property": ["Drawing of randomly displaced supercells: 1 s on 4 vCPUs (AMD EPYC).", "r²SCAN single point, 26 runs (60 atoms): from 7 s (9 k-points) to 18 s (12 k-points) on 16 vCPUs, summing to 4.3 min.", "r²SCAN single point, 96 runs: from 7 s (36 atoms, 9 k-points) to 24 s (60 atoms, 2×2×2 k-mesh) on 4 vCPUs (AMD EPYC), summing to 24 min.", "r²SCAN DFPT permittivity and Born charges with their ground state (12 atoms, 150 k-points, further k-points of its own for the field's response): 17 s on 16 vCPUs (AMD EPYC).", "phono3py and FourPhonon, phonon Boltzmann transport with three-phonon scattering and randomly sampled four-phonon processes, after a fit of force constants to given forces (12 atoms, 729 three-phonon q-points): 3.3 min on 16 vCPUs (AMD EPYC).", "Together these used 3.7 vCPU-hours."]}}